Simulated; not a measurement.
{"what": "The passage of one Nb atom through monolayer 1H-MoS₂ with one S vacancy in the upper face.", "series": ["Metals through monolayer 1H-MoS₂ with one S vacancy in the upper face (the metal changes)", "Nb through openings in monolayer 1H-MoS₂ (the opening changes)", "Nb through sheets with one chalcogen vacancy in the upper face (the sheet changes)"], "method": "Plane-wave PAW DFT in our DFT code, with a smooth cutoff about 450 eV, Gaussian smearing of 0.01 eV, a dipole correction and a search for lower electronic states at each minimum and top. Structures, and every value that names no other method, are from r²SCAN+rVV10 on Γ alone, at its own lattice constant. The values of HSE06+rVV10, rev-vdW-DF2, RPBE are single points at those structures, and not their own minima or saddles. HSE06's rVV10 has our DFT code's own fitted damping. RPBE has no dispersion. Each value under energies includes the change that r²SCAN+rVV10 gave on a Γ-centred 3×3 k-mesh. The periodic cell is neutral, with one guest, and the sheet free-standing, with no substrate, metal film or field. Energies are static, with no zero-point or thermal terms, and with collinear spin and no spin–orbit coupling.", "search": "The learned potential PET-MAD-S 1.6 proposed the structures: it dropped the atom on up to ten spots of each face (or of one, where they're alike) and put it at 16 random places in the sheet, all within 2.4 Å of the defect's middle, and relaxed 14 ways through, of which 3 had their minima relaxed in DFT. The minima and tops given here were then relaxed in r²SCAN+rVV10, with every atom free and the cell fixed, the tops by a climbing elastic band. The atom was also dropped into the widest channel in r²SCAN+rVV10 itself. The path is the lowest over all those hops, which may be joined through copies by symmetry. Hops that looked far lower than the highest weren't climbed. No path was tried on which the atom stays behind in place of one of the sheet's, so a lower route may exist.", "lab_check": "The barriers are unchecked, as we found no measured one for a metal's passage through a known opening. Against related measurements, mostly on supported sheets or bulk crystals, r²SCAN+rVV10 missed two of our marks. Taking a top under the free atom's energy plus 0.3 eV as passable, it gave 4 of 5 reported outcomes (3 of them inferred with DFT's help), but not the only one that was blocked, Au at bilayer silica. For K on graphene it gave a binding 46% (0.46 eV) stronger, and a height just over 7% lower, than those on graphite, against marks of 25% and 7%. It met our marks on 6 bond lengths in graphene's holes (1.2% off on average; 4 are EXAFS fits of N-doped carbon powders) and on adatoms' sites and magnetism (5 of 6 right, but not Co's site).", "known_errors": "The search can miss a lower path or minimum. A second one, with other random starts and twice the effort, moved 5 of 58 random cases' barriers by over 0.1 eV: one down by 0.4 eV (53%), and four up by 8 to 14%. Another learned potential led DFT to a barrier over 0.1 eV lower in 2 of 27 (by 4 to 5%), and to such a deeper minimum in 1 of 28 (by 7% of its binding). Cells about twice as large moved 10 barriers by 0.05 eV on average (1.5% of their mean, but 45% of the smallest), and their binding energies by up to 7%, though the cases that depend most on the k-mesh weren't among them. In 4 cases VASP, on the same structures, differed by up to 0.02 eV in the barrier (at most 8%) and up to 0.13 eV in the binding energy (29% of that one).", "definitions": "A minimum counts if the guest has pulled none of the sheet's atoms from its place and lies within 3.2 Å of the defect's axis, or else only where no other was found. A landing is the lowest such one that an atom dropped from that side relaxed into, which can lie within the sheet, or at which the proposed paths stopped at over 2.1 Å from the middle on that side, if the way from there has the same top. A barrier is the path's top over that landing, so it leaves out the energy to get away again afterwards. The binding energy is the free atom's and the empty sheet's, less that of the deepest minimum that counts, which needn't lie on the path. A height is over the sheet's middle plane, as that lies about the atom. The solid metal is bcc Nb.", "empty_sheet": {"cell": "Mo27S53", "unstrained_lattice_constant_A": 3.172, "faces_are_alike": false, "widest_straight_channel_radius_to_the_nuclei_A": 1.76, "cell_moment_muB": {"r²SCAN+rVV10": 0.0, "HSE06+rVV10": 0.0, "rev-vdW-DF2": 0.0, "RPBE": 0.0}, "highest_filled_and_lowest_empty_level_from_the_upper_vacuum_eV": {"r²SCAN+rVV10": [-6.08, -4.83], "HSE06+rVV10": [-6.37, -4.65]}, "about": "This is the lowest form that was found from starts near the plain cut. One whose atoms have hopped to other sites could be lower.", "largest_move_as_the_opening_relaxed_A": 0.1}, "free_atom_moment_muB": {"r²SCAN+rVV10": 5.0, "HSE06+rVV10": 5.0, "rev-vdW-DF2": 5.0, "RPBE": 5.0}, "outcome": "On the way from below the atom meets a trap, out of which it has to climb about 2.4 eV in r²SCAN+rVV10, more than the barrier from that side.", "energies": {"barrier_from_above_eV": {"r²SCAN+rVV10": 4.39, "HSE06+rVV10": 4.28, "rev-vdW-DF2": 4.18, "RPBE": 4.22}, "barrier_from_below_eV": {"r²SCAN+rVV10": 1.83, "HSE06+rVV10": 1.64, "rev-vdW-DF2": 1.47, "RPBE": 1.76}, "binding_energy_eV": {"r²SCAN+rVV10": 5.55, "HSE06+rVV10": 5.82, "rev-vdW-DF2": 5.92, "RPBE": 4.88}, "top_over_the_free_atom_eV": {"r²SCAN+rVV10": -1.17, "HSE06+rVV10": -1.54, "rev-vdW-DF2": -1.74, "RPBE": -0.66}, "deepest_minimum_over_the_solid_metal_eV": {"r²SCAN+rVV10": 1.21}, "top_over_the_solid_metal_eV": {"r²SCAN+rVV10": 5.6}, "deepest_minimum_over_an_adatom_on_the_perfect_sheet_eV": {"r²SCAN+rVV10": -2.9, "HSE06+rVV10": -3.13, "rev-vdW-DF2": -2.95, "RPBE": -2.72}, "top_over_an_adatom_on_the_perfect_sheet_eV": {"r²SCAN+rVV10": 1.49, "HSE06+rVV10": 1.15, "rev-vdW-DF2": 1.23, "RPBE": 1.5}}, "agreement": {"barrier_from_above": "The 4 functionals span 0.21 eV (5% of r²SCAN+rVV10's value), and agree on the sign.", "binding_energy": "The 4 functionals span 1.04 eV (19% of r²SCAN+rVV10's value), and agree on the sign.", "top_over_the_free_atom": "The 4 functionals span 1.08 eV (92% of r²SCAN+rVV10's value), and agree on the sign."}, "rates": {"about": "log₁₀ of the passages a second of an atom at the upper landing, by Arrhenius's law with an assumed, and not calculated, attempt frequency of 10¹³ per second. It leaves out getting away on the far side, and the atom's leaving by easier ways.", "at_100_C": {"r²SCAN+rVV10": -46.3, "HSE06+rVV10": -44.8, "rev-vdW-DF2": -43.5, "RPBE": -44.0, "spread_in_decades": 2.8}, "at_400_C": {"r²SCAN+rVV10": -19.9, "HSE06+rVV10": -19.0, "rev-vdW-DF2": -18.3, "RPBE": -18.6, "spread_in_decades": 1.6}}, "landing_from_above": {"height_A": 1.99, "nearest_neighbours_A": {"Mo": [2.62, 2.62, 2.9], "S": [2.69, 2.69]}, "guest_hirshfeld_moment_muB": 0.94, "guest_bader_charge_e": 0.96, "largest_move_of_a_sheet_atom_A": 0.14, "cell_moment_muB": {"r²SCAN+rVV10": 1.0, "HSE06+rVV10": 1.0, "rev-vdW-DF2": 1.0, "RPBE": 1.0}, "highest_filled_and_lowest_empty_level_from_the_upper_vacuum_eV": {"r²SCAN+rVV10": [-4.96, -4.16], "HSE06+rVV10": [-5.45, -3.99]}}, "landing_from_below": {"height_A": -2.97, "nearest_neighbours_A": {"S": [2.39, 2.39, 2.4], "Mo": [2.94]}, "guest_hirshfeld_moment_muB": 2.5, "guest_bader_charge_e": 1.16, "largest_move_of_a_sheet_atom_A": 0.19, "cell_moment_muB": {"r²SCAN+rVV10": 5.0, "HSE06+rVV10": 5.0, "rev-vdW-DF2": 5.0, "RPBE": 5.0}, "highest_filled_and_lowest_empty_level_from_the_upper_vacuum_eV": {"r²SCAN+rVV10": [-5.24, -4.73], "HSE06+rVV10": [-5.48, -4.69]}}, "top_of_the_path": {"height_A": -1.07, "nearest_neighbours_A": {"S": [2.3, 2.31, 2.51], "Mo": [2.49, 2.82, 2.9]}, "guest_hirshfeld_moment_muB": 0.31, "guest_bader_charge_e": 1.34, "sheet_bonds_opened": ["Mo–S from 2.37 to 4.31 Å", "Mo–S from 2.39 to 3.73 Å"], "sheet_bonds_made": ["Mo–S from 4.06 to 2.74 Å"], "largest_move_of_a_sheet_atom_A": 1.35, "cell_moment_muB": {"r²SCAN+rVV10": 1.0, "HSE06+rVV10": 1.0, "rev-vdW-DF2": 1.0, "RPBE": 1.0}, "highest_filled_and_lowest_empty_level_from_the_upper_vacuum_eV": {"r²SCAN+rVV10": [-5.56, -4.98], "HSE06+rVV10": [-5.92, -4.87]}, "energy_of_bending_the_sheet_alone_eV": 7.66}, "path": {"about": "From above to below, in r²SCAN+rVV10, without the finer mesh. Energies count from the landing from above, and the images' include the smearing's entropy.", "steps": [{"minimum_eV": 0.0, "height_A": 1.99, "nearest_neighbours_A": {"Mo": [2.62, 2.62, 2.9], "S": [2.69, 2.69]}}, {"hop": "climbed", "top_eV": 3.78, "images_height_A": [1.99, 1.56, 1.05, 0.67, 0.49, 0.44, -0.17, -0.23, -0.13], "images_eV": [0.0, 0.89, 2.7, 3.59, 3.35, 3.78, 2.95, 2.34, 1.37], "images_cell_moment_muB": [1.0, 1.0, 1.0, 1.0, 1.0, 1.0, 1.0, 1.0, 1.0], "its_dips_relaxed": [{"minimum_eV": 3.35, "height_A": 0.48, "nearest_neighbours_A": {"S": [2.4, 2.66, 2.68, 2.68, 2.82], "Mo": [2.51, 2.52, 2.84, 2.96]}}]}, {"minimum_eV": 1.37, "height_A": -0.13, "nearest_neighbours_A": {"S": [2.4, 2.41, 2.41, 2.55], "Mo": [2.72, 3.03, 3.06, 3.07, 3.14, 3.26, 3.31]}}, {"hop": "climbed", "top_eV": 4.31, "images_height_A": [-0.13, -0.22, -0.67, -1.07, -1.65, -1.75, -1.86, -2.19, -2.6], "images_eV": [1.37, 2.52, 3.05, 4.31, 3.37, 3.28, 2.07, 3.22, 2.75], "images_cell_moment_muB": [1.0, 1.0, 1.0, 1.0, 1.0, 1.0, 1.0, 1.0, 5.0], "its_dips_relaxed": [{"minimum_eV": 1.96, "height_A": -2.06, "nearest_neighbours_A": {"S": [2.18, 2.49, 2.5], "Mo": [2.62, 2.62, 3.22]}}]}, {"minimum_eV": 2.75, "height_A": -2.6, "nearest_neighbours_A": {"S": [2.27, 2.3, 2.3], "Mo": [3.12, 3.12, 3.18]}}, {"hop": "climbed", "top_eV": 3.09, "images_height_A": [-2.6, -2.9, -3.08, -3.12, -2.97], "images_eV": [2.75, 3.04, 3.09, 2.88, 2.53], "images_cell_moment_muB": [5.0, 5.0, 5.0, 5.0, 5.0]}, {"minimum_eV": 2.53, "height_A": -2.97, "nearest_neighbours_A": {"S": [2.39, 2.39, 2.4], "Mo": [2.94]}}], "crosses_this_far_from_the_axis_A": 1.7}, "structures": {"about": "Cartesian positions in Å, from r²SCAN+rVV10, of the guest and of 24 of the sheet's atoms about its way.", "cell": [[14.276, 8.242, 0.0], [-14.276, 8.242, 0.0], [0.0, 0.0, 17.0]], "empty": ["Mo 3.14 -1.81 -0.03", "Mo 1.53 0.89 -0.08", "S 3.08 0.00 1.52", "S 3.16 0.02 -1.60", "Mo 4.74 0.92 0.00", "Mo -1.53 0.89 -0.08", "S 0.00 0.00 -1.65", "S -1.54 2.67 1.52", "S -1.60 2.73 -1.60", "Mo 0.00 3.63 -0.03", "S 1.54 2.66 1.52", "S 1.60 2.73 -1.60", "Mo -1.58 -4.56 0.00", "S 0.00 -5.48 1.57", "S 0.00 -5.50 -1.54", "Mo -3.14 -1.81 -0.03", "S -1.54 -2.66 1.52", "S -1.56 -2.75 -1.60", "Mo 1.58 -4.56 0.00", "Mo 0.00 -1.77 -0.08", "S 1.54 -2.66 1.52", "S 1.56 -2.75 -1.60", "S -3.08 0.00 1.52", "S -3.16 0.02 -1.60"], "landing_from_above": ["Nb 0.36 -0.21 1.83", "Mo 3.19 -1.84 -0.08", "Mo 1.59 0.89 -0.21", "S 3.02 -0.04 1.51", "S 3.25 -0.03 -1.66", "Mo 4.73 0.91 0.00", "Mo -1.52 0.88 -0.09", "S 0.00 0.00 -1.75", "S -1.53 2.65 1.53", "S -1.59 2.76 -1.59", "Mo -0.02 3.66 -0.04", "S 1.51 2.63 1.48", "S 1.57 2.82 -1.64", "Mo -1.58 -4.55 0.00", "S 0.00 -5.46 1.57", "S 0.00 -5.50 -1.54", "Mo -3.18 -1.82 -0.04", "S -1.52 -2.62 1.48", "S -1.66 -2.77 -1.64", "Mo 1.57 -4.55 0.00", "Mo 0.02 -1.82 -0.21", "S 1.54 -2.60 1.51", "S 1.65 -2.80 -1.66", "S -3.06 -0.01 1.53", "S -3.19 0.00 -1.59"], "landing_from_below": ["Nb 0.00 -1.86 -3.10", "Mo 3.18 -1.80 -0.05", "Mo 1.57 0.92 -0.10", "S 3.08 0.00 1.51", "S 3.20 0.03 -1.61", "Mo 4.75 0.92 0.01", "Mo -1.57 0.92 -0.10", "S 0.00 0.04 -1.63", "S -1.54 2.67 1.53", "S -1.62 2.76 -1.60", "Mo 0.00 3.63 -0.03", "S 1.54 2.67 1.53", "S 1.62 2.76 -1.60", "Mo -1.58 -4.58 -0.03", "S 0.00 -5.47 1.55", "S 0.00 -5.52 -1.57", "Mo -3.18 -1.80 -0.05", "S -1.54 -2.66 1.46", "S -1.70 -2.81 -1.71", "Mo 1.58 -4.58 -0.03", "Mo 0.00 -1.84 -0.16", "S 1.54 -2.66 1.46", "S 1.70 -2.81 -1.71", "S -3.08 0.00 1.51", "S -3.20 0.03 -1.61"], "top_of_the_path": ["Nb 0.62 -1.47 -1.10", "Mo 3.38 -1.85 -0.28", "Mo 1.51 1.08 -0.31", "S 3.04 0.01 1.27", "S 3.17 0.05 -1.79", "Mo 4.73 0.94 -0.16", "Mo -1.51 1.00 -0.13", "S -0.13 0.48 -2.05", "S -1.48 2.72 1.52", "S -1.66 2.85 -1.59", "Mo 0.01 3.71 -0.07", "S 1.55 2.69 1.44", "S 1.60 2.94 -1.73", "Mo -1.84 -4.69 0.21", "S 0.05 -5.29 1.62", "S -0.10 -5.43 -1.41", "Mo -3.22 -1.82 0.20", "S -2.18 -2.94 2.09", "S -1.52 -2.78 -1.16", "Mo 1.75 -4.58 -0.05", "Mo -0.27 -2.67 0.89", "S 1.94 -2.71 1.41", "S 2.05 -3.05 -2.00", "S -3.02 0.10 1.58", "S -3.16 -0.05 -1.49"]}, "run_times": ["relaxation with r²SCAN+rVV10 in our DFT code (3 atoms): 6 s on 8 vCPUs (AMD EPYC).", "starting structures, relaxed by the learned potential PET-MAD-S 1.6 (80 atoms): 50 s on 4 vCPUs (AMD EPYC).", "r²SCAN+rVV10 relaxations in our DFT code, with searches for lower electronic states, 29 runs (80 to 81 atoms): 90 to 977 s each on 16 vCPUs (AMD EPYC).", "a search for resting places and paths, by the learned potential PET-MAD-S 1.6 (81 atoms): 1,583 s on 8 vCPUs (AMD EPYC).", "r²SCAN+rVV10 climbing elastic band in our DFT code, with a search for lower electronic states at its top, 9 runs (81 atoms): 633 to 2,104 s each on 16 vCPUs (AMD EPYC, Intel Xeon).", "single points in our DFT code, with searches for lower electronic states, by r²SCAN+rVV10, rev-vdW-DF2, RPBE, 5 runs (1 to 81 atoms): 61 to 932 s each on 16 vCPUs (AMD EPYC).", "HSE06+rVV10 single point in our DFT code, started from r²SCAN+rVV10's, with searches for lower electronic states, 5 runs (1 to 81 atoms): 25 to 65 s each on one H200.", "single points in our DFT code, with searches for lower electronic states, by r²SCAN+rVV10 (80 atoms): 308 s on 16 vCPUs (AMD EPYC).", "r²SCAN+rVV10 relaxation of the solid metal in our DFT code (1 atoms): 9 s on 8 vCPUs (AMD EPYC)."]}